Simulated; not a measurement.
{"formula": "NaSbF4", "space_group": "P2_1/c", "property": "electronic permittivity and Born charges", "method": {"name": "HSE06 perturbation theory, with the ions held, on the structure from r²SCAN+rVV10", "program": "dft", "known_error": "In our tests of HSE06 on 19 crystals without moments, the electronic permittivity was typically 2% from the measured one, and at worst 35% too low."}, "notes": ["The indices and the reflectance, at normal incidence, hold well below the gap and above the vibrations, and the polarisability is by Clausius and Mossotti's relation. A single permittivity is a mean over directions, and the single index and the reflectance follow from the mean electronic permittivity. The principal indices are listed lowest first, and the birefringence is their spread.", "Tensors have x along a and y in the plane of a and b, and a Born tensor is that of the atom at its site's listed position, with a row for each direction of the field. An element's sites are numbered in the structure's order.", "The structure's stability wasn't tested in HSE06.", "The values leave out spin–orbit coupling.", "The remaining notes are on the crystal's structure and ground state.", "The gap of a halide in r²SCAN+rVV10 is typically 25 to 35% too narrow, by our tests."], "caution": "The crystal's structure or ground state is in some doubt; see the notes after the results.", "values": {"electronic_permittivity": 2.4, "refractive_index": 1.55, "principal_refractive_indices": [1.502, 1.558, 1.583], "birefringence": 0.08, "reflectance_below_the_gap": 0.046, "electronic_polarisability_Å3_per_formula_unit": 6.67, "electronic_permittivity_tensor": [[2.33, 0, -0.11], [0, 2.43, 0], [-0.11, 0, 2.43]], "born_charges_e": [{"site": "Na", "mean": 1.15, "tensor": [[1.26, -0.05, 0.04], [-0.03, 1.14, 0.04], [0.03, 0.03, 1.04]]}, {"site": "Sb", "mean": 3.54, "tensor": [[3.44, 0.3, -0.53], [0.04, 3.43, -0.32], [-0.58, -0.22, 3.75]]}, {"site": "F1", "mean": -1.07, "tensor": [[-1.57, -0.41, -0.18], [-0.56, -0.97, -0.21], [0.01, -0.05, -0.67]]}, {"site": "F2", "mean": -1.13, "tensor": [[-1.39, 0.56, 0.08], [0.75, -1.23, -0.11], [0.23, -0.24, -0.79]]}, {"site": "F3", "mean": -1.17, "tensor": [[-0.68, -0.11, 0.11], [-0.16, -0.79, -0.2], [-0.05, -0.22, -2.04]]}, {"site": "F4", "mean": -1.31, "tensor": [[-1.06, -0.59, 0.49], [-0.53, -1.58, 0.79], [0.37, 0.66, -1.29]]}]}, "structure": {"cell": {"a": 7.87, "b": 5.316, "c": 8.486, "beta": 97.54}, "sites": [["Na", "4e", 0.1221, 0.2203, 0.1478], ["Sb", "4e", 0.336, 0.7366, 0.3709], ["F", "4e", 0.1221, 0.5653, 0.8488], ["F", "4e", 0.1631, 0.0353, 0.9166], ["F", "4e", 0.2623, 0.5997, 0.157], ["F", "4e", 0.394, 0.0449, 0.2332]], "relaxed_in": "r²SCAN+rVV10", "starting_structure": "a measured one from the Crystallography Open Database"}, "ground_state": {"method": "r²SCAN+rVV10", "program": "dft", "energy_above_hull_meV_per_atom": 0, "magnetic_order": "none"}, "notes_on_the_results": {"notes": ["Light that passes straight through the layers has indices of 1.558 and 1.566, which differ by 0.008.", "The remaining notes are on the crystal's structure and ground state.", "Its volume ends 8% smaller than in the measured structure from which it began. The calculation leaves out thermal and zero-point expansion.", "Learned potentials relaxed some other structures of this formula and put them higher, and DFT didn't calculate them, so one may still be lower."]}, "run_times": {"this_property": ["HSE06 single point (24 atoms, 12 k-points): 17 s on 16 vCPUs (AMD EPYC).", "HSE06 DFPT permittivity and Born charges with their ground state (24 atoms, 12 k-points, further k-points of its own for the field's response): 1.7 min on 16 vCPUs (AMD EPYC).", "Together these used 32 vCPU-minutes."]}}